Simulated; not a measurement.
{"material": "amorphous Co₅₆B₃₅Si₉", "nominal_atomic_percent": {"B": 35.0, "Co": 56.0, "Si": 9.0}, "how_its_cells_were_made": "The learned potential PET-OMat-S 1.0 cooled 4 melts of about 100 atoms (starting temperature 2400 to 2600 K) at 65 to 73 K/ps, with its pressure corrected to DFT's, to 45% of their starting temperature, and then to 300 K in a few ps. VASP, in r²SCAN at one k-point, with collinear spin from a ferromagnetic start, then relaxed each glass's atoms and volume at 0 K. So fast a quench leaves more disorder than a real glass has, and the composition may really crystallise or unmix.", "cell": "Number 2 of 4. One cell's values scatter about the glass's.", "atoms_in_the_cell": {"B": 35, "Co": 57, "Si": 9}, "structure": {"method": "A learned potential's quench, relaxed in r²SCAN by VASP.", "cubic_cell_side_angstrom": 9.633, "positions_angstrom": {"B": [[6.63, 4.53, 2.81], [4.08, 2.63, 3.52], [0.61, 3.01, 3.61], [2.16, 3.69, 6.27], [2.67, 5.24, 3.27], [9.21, 6.18, 4.71], [9.12, 2.56, 0.46], [1.16, 1.33, 2.95], [7.83, 2.87, 5.33], [0.7, 6.18, 9.04], [1.15, 1.62, 6.37], [7.48, 9.01, 8.88], [4.85, 0.93, 0.98], [5.58, 9.37, 3.86], [9.63, 3.36, 1.99], [5.29, 9.25, 9.37], [2.44, 3.79, 0.16], [1.06, 9.57, 9.55], [1.28, 7.05, 7.47], [8.51, 4.78, 1.73], [8.34, 3.81, 6.89], [8.61, 9.18, 4.87], [6.21, 6.44, 6.16], [7.47, 1.83, 3.27], [1.83, 4.09, 4.41], [2.81, 2.11, 8.88], [0.07, 0.19, 6.07], [7.86, 6.94, 6.92], [5.2, 1.38, 6.66], [2.56, 0.37, 5.87], [2.98, 7.59, 7.84], [5.73, 6.33, 9.17], [5.58, 4.7, 5.93], [5.97, 9.39, 6.55], [6.08, 7.71, 3.43]], "Co": [[5.02, 8.8, 1.96], [5.57, 1.44, 2.78], [9.37, 7.84, 3.42], [6.4, 3.03, 6.84], [1.22, 9.17, 1.89], [2.16, 2.12, 4.64], [5.99, 3.33, 4.31], [2.21, 5.23, 8.18], [4.35, 1.0, 4.91], [9.02, 1.29, 1.99], [6.6, 5.26, 7.78], [3.14, 1.0, 2.56], [3.1, 1.97, 6.95], [7.47, 7.51, 4.97], [0.53, 4.4, 0.39], [2.53, 5.7, 1.23], [0.22, 3.65, 5.56], [6.62, 5.14, 0.89], [4.11, 9.28, 7.33], [9.16, 1.48, 4.46], [7.93, 9.14, 6.91], [8.07, 3.47, 8.76], [6.79, 1.06, 5.19], [4.88, 1.57, 8.62], [1.41, 1.93, 0.7], [9.06, 0.85, 9.07], [9.31, 5.55, 7.32], [4.25, 7.57, 9.36], [9.11, 7.81, 8.58], [0.17, 6.77, 1.31], [2.55, 7.92, 5.95], [0.53, 5.2, 3.17], [1.97, 7.14, 3.42], [5.71, 5.85, 4.18], [6.86, 7.69, 0.6], [1.28, 9.4, 4.37], [0.08, 7.73, 5.98], [1.81, 7.76, 9.38], [2.22, 3.44, 2.46], [8.33, 3.68, 3.58], [6.81, 0.66, 0.66], [7.47, 9.34, 3.15], [8.81, 1.86, 6.82], [4.54, 4.41, 2.46], [7.65, 5.05, 5.47], [3.13, 0.23, 0.12], [1.06, 3.06, 7.97], [6.11, 7.74, 7.78], [3.87, 2.62, 0.93], [4.3, 4.92, 9.46], [7.38, 2.97, 1.57], [1.58, 5.68, 5.65], [1.4, 9.46, 7.55], [5.09, 8.04, 5.37], [3.76, 4.18, 4.97], [4.28, 6.17, 7.06], [7.78, 6.24, 2.92]], "Si": [[8.3, 5.82, 9.36], [8.73, 8.85, 1.15], [3.64, 6.41, 4.71], [3.02, 7.92, 1.63], [4.25, 3.86, 7.41], [5.9, 3.26, 9.55], [3.46, 8.78, 3.9], [7.02, 1.26, 8.05], [5.18, 6.51, 1.85]]}}, "density": {"method": "The volume that VASP's r²SCAN gave after the learned potential's quench.", "known_error": "Against 31 measured amorphous metals it was 3% high on average, and its root-mean-square error in a change was 9%.", "g_per_cm3": 7.41}}